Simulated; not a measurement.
{"material": "amorphous Ti₀.₈Tb₀.₂O₁.₃₈N₀.₃₅ on 4H-SiC", "family": "amorphous insulators on GaN and silicon carbide", "design": {"channel": "4H-SiC", "host": "Ti", "guest": "Tb", "share": 0.2, "nitrogen": 0.2}, "what": "one cell of amorphous Ti₀.₈Tb₀.₂O₁.₃₈N₀.₃₅", "formula": "Tb8Ti32N14O55", "method": "Quenched from the melt with the learned potential PET-MAD, which also gave the vibrations, and relaxed with its cell in r²SCAN (our DFT code). The gap with vibrations is from one snapshot, so its difference from the gap at rest is noisy. A gap is at Γ. It passes over one filled level for every 20 anions, and up to as many empty ones that are spread over fewer than ten atoms. The optical permittivity is from r²SCAN in VASP.", "check_against_measurements": {"summary": "Barriers for holes were compared with 18 photoemission values from three groups, mostly of simple oxides on GaN. A change of insulator within one group's values was 0.63 eV off, against 1.03 eV for predicting no change, but among the metal oxides alone it was hardly better than predicting no change. Barriers for electrons failed the same check (1.6 eV off, no better than no change), and oxynitrides, the interface's own dipole and the other properties are unchecked.", "properties": {"barrier for holes": {"bar": "missed, with an error in a change of 0.63 eV, where 0.5 was allowed and predicting no change gives 1.03", "least_change_taken_as_resolved": "0.65 eV"}}, "failed": {"barrier for electrons": "an error in a change of 1.63 eV, against a bar of 0.50 and 1.60 for predicting no change"}}, "known_limit": "Against 12 measured cases on GaN and SiC, ten of this method's conduction edges were within about 0.8 eV, as often high as low. MgO's was about 3 eV too low, and that of an oxide of Al and Ti 1.5 eV too high. So a change in the barrier for electrons between insulators was no better than predicting none. Where our DFT code holds a lanthanide's 4f shell in the core, it uses pslibrary's PAW files with an added f projector. That projector was set by agreement with VASP, so a repeat in VASP isn't wholly independent.", "caveats": ["The learned potential treated Tb as Y. DFT has Tb with its 4f shell in the core, so the edges leave out any 4f levels.", "By our own rule, a cell is partly crystallised if its cations' strongest Bragg peak is over half a perfect crystal's. Glassy ones have 0.15 to 0.4 of it, and some lie between.", "The hybrid's gaps of these glasses can miss those of real films by about 2 eV either way. Silica's is 9.9 eV against a measured 8.9 (Afanas'ev and Stesmans, 2000), and MgO's barriers on GaN are 2.3 eV for holes and 0.1 for electrons, against a measured 1.2 and 2.8 (Supardan and colleagues, 2019)."], "quench_ps": 14.1, "partly_crystallised": false, "gap_ev": {"r2scan": 2.475, "hse06": 3.39, "dielectric_dependent_pbe0": 3.653, "dielectric_dependent_pbe0_with_vibrations": 3.411}, "cations": {"Tb": {"anions_around": 7.25, "median_bond_angstrom": 2.359}, "Ti": {"anions_around": 5.406, "median_bond_angstrom": 1.94}}, "largest_force_left_ev_angstrom": 0.017, "structure_from_learned_potential": {"lattice_angstrom": [[11.277, 0.0, 0.0], [0.0, 11.277, 0.0], [0.0, 0.0, 11.277]], "sites_fractional": [["Ti", 0.1846, 0.3534, 0.4559], ["O", 0.569, 0.8053, 0.6982], ["N", 0.2011, 0.0109, 0.3269], ["Ti", 0.9793, 0.8004, 0.5059], ["Ti", 0.5721, 0.9932, 0.4067], ["Ti", 0.627, 0.8711, 0.1095], ["O", 0.9595, 0.6392, 0.5379], ["Ti", 0.3311, 0.548, 0.3824], ["Ti", 0.4426, 0.7696, 0.3227], ["O", 0.2359, 0.2848, 0.7449], ["Tb", 0.8689, 0.997, 0.1559], ["N", 0.2211, 0.56, 0.0294], ["O", 0.9415, 0.0976, 0.3225], ["Ti", 0.7102, 0.894, 0.6269], ["Ti", 0.9777, 0.9805, 0.7112], ["Ti", 0.5117, 0.2638, 0.1626], ["Ti", 0.7606, 0.0486, 0.8844], ["O", 0.0535, 0.9202, 0.1509], ["Ti", 0.1221, 0.4279, 0.0025], ["O", 0.1423, 0.1316, 0.9616], ["O", 0.038, 0.1751, 0.7432], ["O", 0.1396, 0.8562, 0.4727], ["O", 0.1711, 0.5115, 0.3617], ["Ti", 0.2194, 0.1119, 0.761], ["O", 0.2437, 0.2056, 0.4639], ["O", 0.1402, 0.209, 0.1994], ["Tb", 0.668, 0.2078, 0.6607], ["O", 0.7905, 0.21, 0.4932], ["O", 0.0092, 0.3382, 0.9044], ["N", 0.7156, 0.0605, 0.327], ["N", 0.2557, 0.3373, 0.0248], ["O", 0.9985, 0.0278, 0.5486], ["O", 0.7747, 0.6183, 0.7422], ["O", 0.924, 0.4221, 0.7124], ["Ti", 0.4884, 0.06, 0.9254], ["O", 0.4344, 0.0735, 0.4103], ["O", 0.4988, 0.4222, 0.1204], ["N", 0.9078, 0.558, 0.2978], ["O", 0.6846, 0.3856, 0.7621], ["Ti", 0.378, 0.4534, 0.0052], ["O", 0.4279, 0.427, 0.8622], ["O", 0.5149, 0.9318, 0.2414], ["N", 0.0194, 0.4343, 0.1375], ["Ti", 0.7062, 0.2291, 0.328], ["Ti", 0.1267, 0.8559, 0.2827], ["O", 0.1237, 0.9726, 0.7906], ["N", 0.6548, 0.0287, 0.5514], ["Ti", 0.562, 0.6022, 0.1423], ["O", 0.3259, 0.6526, 0.7731], ["Tb", 0.9163, 0.4446, 0.4866], ["O", 0.929, 0.1858, 0.0979], ["O", 0.0687, 0.7323, 0.8802], ["Tb", 0.9636, 0.6317, 0.7384], ["O", 0.8362, 0.3271, 0.2776], ["O", 0.9883, 0.8229, 0.6762], ["Ti", 0.1613, 0.0238, 0.487], ["N", 0.3529, 0.4085, 0.4664], ["O", 0.4351, 0.6158, 0.0213], ["O", 0.2537, 0.0486, 0.618], ["O", 0.2946, 0.0177, 0.0918], ["N", 0.3087, 0.828, 0.2425], ["O", 0.1161, 0.4107, 0.5893], ["Ti", 0.9767, 0.1707, 0.9445], ["O", 0.5163, 0.5601, 0.6584], ["O", 0.3715, 0.1874, 0.2231], ["O", 0.136, 0.697, 0.1946], ["O", 0.5878, 0.7199, 0.2581], ["O", 0.7008, 0.5366, 0.1945], ["Ti", 0.8419, 0.4522, 0.167], ["Ti", 0.9924, 0.2344, 0.2519], ["Ti", 0.204, 0.6507, 0.8839], ["Ti", 0.5259, 0.7071, 0.5727], ["N", 0.3994, 0.608, 0.243], ["O", 0.2824, 0.7798, 0.9794], ["Tb", 0.4808, 0.7431, 0.8773], ["Ti", 0.4195, 0.2425, 0.4597], ["O", 0.9738, 0.7969, 0.3383], ["Tb", 0.1435, 0.9257, 0.9782], ["O", 0.3839, 0.6749, 0.4699], ["Ti", 0.8249, 0.0479, 0.4571], ["O", 0.4879, 0.2518, 0.5982], ["O", 0.6646, 0.6662, 0.5175], ["O", 0.6647, 0.2293, 0.1656], ["Tb", 0.777, 0.7103, 0.3373], ["Ti", 0.0595, 0.5558, 0.2425], ["O", 0.4939, 0.9059, 0.975], ["Ti", 0.3458, 0.0085, 0.2491], ["O", 0.3511, 0.0644, 0.8414], ["N", 0.7, 0.9956, 0.03], ["O", 0.036, 0.3215, 0.3879], ["O", 0.9337, 0.0094, 0.9374], ["O", 0.6207, 0.7197, 0.0309], ["O", 0.5231, 0.8423, 0.4576], ["O", 0.8124, 0.4419, 0.9997], ["Ti", 0.2518, 0.1841, 0.0896], ["O", 0.7667, 0.8384, 0.1929], ["O", 0.1351, 0.5038, 0.8172], ["O", 0.4699, 0.1887, 0.0222], ["Ti", 0.8242, 0.3709, 0.8554], ["Ti", 0.2927, 0.6908, 0.1246], ["Tb", 0.345, 0.4588, 0.6989], ["N", 0.8084, 0.9749, 0.7351], ["N", 0.8181, 0.2071, 0.8635], ["O", 0.6052, 0.0921, 0.8152], ["Ti", 0.0754, 0.3361, 0.743], ["O", 0.5507, 0.278, 0.3517], ["N", 0.8174, 0.8697, 0.4959], ["O", 0.7339, 0.4412, 0.5325], ["Ti", 0.6813, 0.5198, 0.6587]]}, "structure_after_r2scan": {"lattice_angstrom": [[11.499, -0.141, 0.21], [-0.141, 11.369, 0.073], [0.21, 0.073, 10.911]], "sites_fractional": [["Ti", 0.1673, 0.3198, 0.4093], ["O", 0.5607, 0.812, 0.7247], ["N", 0.2036, 0.012, 0.3148], ["Ti", 0.9802, 0.8234, 0.5088], ["Ti", 0.5526, 0.9776, 0.4234], ["Ti", 0.6425, 0.8803, 0.132], ["O", 0.9804, 0.6596, 0.5404], ["Ti", 0.299, 0.5403, 0.3786], ["Ti", 0.4326, 0.7535, 0.3424], ["O", 0.2425, 0.2775, 0.7454], ["Tb", 0.8935, 0.9645, 0.1736], ["N", 0.2326, 0.5631, 0.0146], ["O", 0.9218, 0.0912, 0.3311], ["Ti", 0.704, 0.8746, 0.637], ["Ti", 0.9691, 0.9823, 0.7278], ["Ti", 0.5064, 0.2695, 0.1606], ["Ti", 0.7583, 0.0557, 0.8879], ["O", 0.0753, 0.9176, 0.1344], ["Ti", 0.1309, 0.4308, 0.9877], ["O", 0.1453, 0.1357, 0.9797], ["O", 0.0477, 0.1732, 0.7275], ["O", 0.1489, 0.8501, 0.4693], ["O", 0.139, 0.4996, 0.353], ["Ti", 0.2235, 0.1075, 0.7491], ["O", 0.234, 0.1906, 0.4614], ["O", 0.1362, 0.2423, 0.2404], ["Tb", 0.635, 0.2086, 0.6591], ["O", 0.7558, 0.2083, 0.4908], ["O", 0.0279, 0.336, 0.8915], ["N", 0.6932, 0.0504, 0.3314], ["N", 0.2535, 0.3418, 0.0418], ["O", 0.0105, 0.0103, 0.5509], ["O", 0.7867, 0.6147, 0.7502], ["O", 0.9423, 0.4286, 0.7011], ["Ti", 0.4668, 0.0723, 0.9388], ["O", 0.4271, 0.0669, 0.4098], ["O", 0.4986, 0.4273, 0.1244], ["N", 0.9067, 0.5648, 0.2814], ["O", 0.699, 0.3852, 0.7292], ["Ti", 0.3812, 0.4546, 0.0024], ["O", 0.4151, 0.4343, 0.8493], ["O", 0.5165, 0.9077, 0.2643], ["N", 0.0158, 0.443, 0.1141], ["Ti", 0.6959, 0.219, 0.3167], ["Ti", 0.1355, 0.8546, 0.2779], ["O", 0.1263, 0.9766, 0.7849], ["N", 0.6402, 0.0091, 0.5649], ["Ti", 0.5582, 0.5968, 0.158], ["O", 0.3664, 0.6823, 0.7499], ["Tb", 0.949, 0.4709, 0.4889], ["O", 0.9419, 0.1657, 0.1039], ["O", 0.1075, 0.7372, 0.8666], ["Tb", 0.977, 0.6389, 0.7463], ["O", 0.8282, 0.3198, 0.2563], ["O", 0.9729, 0.8271, 0.6919], ["Ti", 0.168, 0.0137, 0.488], ["N", 0.3356, 0.3892, 0.4189], ["O", 0.4447, 0.613, 0.024], ["O", 0.2701, 0.0387, 0.6105], ["O", 0.3172, 0.0361, 0.0868], ["N", 0.315, 0.8257, 0.2427], ["O", 0.1372, 0.3961, 0.569], ["Ti", 0.9799, 0.1742, 0.9404], ["O", 0.522, 0.5445, 0.6414], ["O", 0.3706, 0.1959, 0.2359], ["O", 0.1408, 0.701, 0.1876], ["O", 0.5758, 0.6841, 0.3047], ["O", 0.6981, 0.5317, 0.186], ["Ti", 0.84, 0.4576, 0.155], ["Ti", 0.9711, 0.2281, 0.2611], ["Ti", 0.2325, 0.6502, 0.8588], ["Ti", 0.4874, 0.705, 0.6164], ["N", 0.3821, 0.605, 0.2455], ["O", 0.3082, 0.7835, 0.9741], ["Tb", 0.4937, 0.7691, 0.9077], ["Ti", 0.4056, 0.2386, 0.4366], ["O", 0.9788, 0.8237, 0.3325], ["Tb", 0.181, 0.9305, 0.9664], ["O", 0.3635, 0.6455, 0.4855], ["Ti", 0.7927, 0.0431, 0.4621], ["O", 0.462, 0.266, 0.59], ["O", 0.6559, 0.7035, 0.5619], ["O", 0.65, 0.2143, 0.153], ["Tb", 0.7621, 0.6896, 0.3716], ["Ti", 0.0547, 0.5609, 0.2216], ["O", 0.5114, 0.9353, 0.0062], ["Ti", 0.3521, 0.9992, 0.2485], ["O", 0.3414, 0.047, 0.8435], ["N", 0.7392, 0.9794, 0.0405], ["O", 0.0032, 0.3024, 0.4115], ["O", 0.9412, 0.0195, 0.9076], ["O", 0.6157, 0.7319, 0.0616], ["O", 0.4794, 0.8317, 0.4881], ["O", 0.821, 0.451, 0.98], ["Ti", 0.2383, 0.193, 0.1093], ["O", 0.7597, 0.8281, 0.2263], ["O", 0.1575, 0.5144, 0.7935], ["O", 0.4557, 0.216, 0.0119], ["Ti", 0.8275, 0.3755, 0.8339], ["Ti", 0.2966, 0.69, 0.1212], ["Tb", 0.3561, 0.4272, 0.6641], ["N", 0.7972, 0.9717, 0.7408], ["N", 0.8259, 0.2147, 0.8683], ["O", 0.6007, 0.1025, 0.8371], ["Ti", 0.0879, 0.3297, 0.722], ["O", 0.5512, 0.2798, 0.3492], ["N", 0.8162, 0.8712, 0.4973], ["O", 0.7644, 0.5115, 0.5015], ["Ti", 0.6915, 0.5463, 0.6442]]}, "run_times": ["r²SCAN and HSE06 on the channel's crystal in our DFT code (8 atoms): 8 s on 16 vCPUs (Intel Xeon).", "melt, quench and vibrations of the glass with PET-MAD, 6 runs (109 atoms): 2,028 to 2,793 s each on 4 vCPUs (AMD EPYC).", "r²SCAN relaxation of the glass in our DFT code, 6 runs (109 atoms): 340 to 1,293 s each on 16 vCPUs (Intel Xeon).", "levels of the glass in our DFT code, once with HSE06 and twice with dielectric-dependent PBE0, 6 runs (109 atoms): 410 to 664 s each on 16 vCPUs (Intel Xeon).", "melt and quench of the insulator on the channel with PET-MAD, 10 runs (277 atoms): 1,027 to 2,147 s each on 16 vCPUs (AMD EPYC).", "r²SCAN relaxation of the stack in our DFT code, 10 runs (373 atoms): 274 to 727 s each on 16 vCPUs (Intel Xeon)."]}